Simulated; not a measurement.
{"material": "amorphous Sc₀.₉Mg₀.₁O₁.₄₅ on InP", "family": "amorphous insulators on silicon, germanium and other cubic channels", "design": {"channel": "InP", "host": "Sc", "guest": "Mg", "share": 0.1, "nitrogen": 0}, "what": "one periodic stack of amorphous Sc₀.₉Mg₀.₁O₁.₄₅ and InP(001), with two interfaces", "formula": "In48Mg6Sc54O99P40", "method": "A stack is periodic, with two abrupt interfaces on InP(001), and has no native oxide, interlayer, hydrogen or fixed charge. Both of the channel's faces end in In. The insulator has just enough extra anions to take the electrons of the faces' cut bonds. The insulator was melted and quenched between the faces by the learned potential PET-MAD, with every mass set to 25 u, under restraints that keep the channel whole, its back bonds free of anions, the anions apart and the film unpolarised. Then r²SCAN relaxed it for up to about eight steps at one k-point, with the channel's inner planes held, and lined up the two sides by the potentials at their atoms. The insulator's edges are medians over 6 cells of the glass alone, which PET-MAD quenched and r²SCAN relaxed. They are from PBE0 with 1/ε∞ of exact exchange, in one snapshot of PET-MAD's zero-point and 300 K vibrations. The channel's edges are HSE06's at r²SCAN's lattice, with the valence edge raised as spin–orbit coupling raises r²SCAN's. The code is our DFT code, but for the channel's lattice and spin–orbit shift and the glass's ε∞, which are VASP's.", "check_against_measurements": {"summary": "This method failed its check, against internal photoemission from one group on 12 channels and photoemission from seven groups on silicon. Between channels, a change in the insulator's conduction edge over the channel's valence edge was 0.68 eV off (root mean square), where 0.5 was allowed and predicting no change gives 0.70. A change of insulator was 0.69 eV off for electrons, against 0.64, and 0.87 for holes, against 0.92. Without silica, both were about twice as far off as predicting no change. Against internal photoemission, the conduction edges of insulators other than silica lay 0.5 eV too low on silicon, on average, and 0.5 eV too high on germanium. Barriers for holes were 0.7 eV too high on average, and Al₂O₃'s and HfO₂'s on silicon 0.9 to 2.3 eV too high. Nine of the alloy channels weren't compared, SiGe among them. The channel's gap, which the barrier for electrons subtracts, is unchecked, as are the density, the permittivity and the bonds.", "properties": {}}, "caveats": ["The potential feels no long-range field, and it sets where the ions near the interface end up, and so the interface's dipole. Melting eight pairs again in r²SCAN moved their mean barriers by up to 0.7 eV, and the standard errors leave that out.", "A stack has a gap if r²SCAN gives it over 0.3 eV at its one k-point. The others are averaged in, and the mean is unsound if they are the majority.", "By our own rule, a cell is partly crystallised if its cations' strongest Bragg peak is over half a perfect crystal's. Glassy ones have 0.15 to 0.4 of it, and some lie between.", "The hybrid's gaps of these glasses can miss those of real films by about 2 eV either way. Silica's is 9.9 eV against a measured 8.9 (Afanas'ev and Stesmans, 2000)."], "this_stack": {"electron_barrier_ev": 2.871, "hole_barrier_ev": 1.765, "r2scan_gap_at_one_k_point_ev": 1.648}, "mean_of_all_stacks": {"electron_barrier_ev": 2.649, "hole_barrier_ev": 1.986, "percent_with_a_gap": 100.0}, "partly_crystallised": false, "strongest_bragg_peak_of_the_cations": 0.198, "mean_atom_of_the_channel_faces": {"bonds_to_insulator_anions": 2.188, "bonds_to_insulator_cations": 0.438, "bonds_along_the_face": 0.0, "share_with_under_four_bonds": 0.0}, "largest_force_left_ev_angstrom": 0.122, "quench_ps": 13.8, "structure_from_learned_potential": {"lattice_angstrom": [[11.81, 0.0, 0.0], [0.0, 11.81, 0.0], [0.0, 0.0, 32.669]], "sites_fractional": [["In", 0.9897, 0.9748, 0.4646], ["In", 0.2564, 0.289, 0.4541], ["In", 0.9995, 0.5457, 0.4729], ["In", 0.2433, 0.7146, 0.4527], ["In", 0.5368, 0.0198, 0.4621], ["In", 0.7538, 0.239, 0.4492], ["In", 0.4849, 0.472, 0.4409], ["In", 0.7629, 0.7676, 0.442], ["P", 0.1144, 0.3935, 0.4105], ["P", 0.381, 0.1306, 0.4166], ["P", 0.1317, 0.874, 0.4136], ["P", 0.3781, 0.6241, 0.4025], ["P", 0.6331, 0.3649, 0.4035], ["P", 0.8935, 0.1174, 0.4106], ["P", 0.6215, 0.8888, 0.4052], ["P", 0.8855, 0.6219, 0.4095], ["In", 0.0073, 0.2554, 0.364], ["In", 0.254, 0.0042, 0.3662], ["In", 0.0072, 0.7544, 0.3632], ["In", 0.2434, 0.495, 0.3608], ["In", 0.4957, 0.2418, 0.3617], ["In", 0.7582, 0.0073, 0.3619], ["In", 0.503, 0.7567, 0.3605], ["In", 0.7559, 0.503, 0.3616], ["P", 0.125, 0.125, 0.3163], ["P", 0.375, 0.375, 0.3163], ["P", 0.125, 0.625, 0.3163], ["P", 0.375, 0.875, 0.3163], ["P", 0.625, 0.125, 0.3163], ["P", 0.875, 0.375, 0.3163], ["P", 0.625, 0.625, 0.3163], ["P", 0.875, 0.875, 0.3163], ["In", 0.0, 0.0, 0.2711], ["In", 0.25, 0.25, 0.2711], ["In", 0.0, 0.5, 0.2711], ["In", 0.25, 0.75, 0.2711], ["In", 0.5, 0.0, 0.2711], ["In", 0.75, 0.25, 0.2711], ["In", 0.5, 0.5, 0.2711], ["In", 0.75, 0.75, 0.2711], ["P", 0.125, 0.375, 0.2259], ["P", 0.375, 0.125, 0.2259], ["P", 0.125, 0.875, 0.2259], ["P", 0.375, 0.625, 0.2259], ["P", 0.625, 0.375, 0.2259], ["P", 0.875, 0.125, 0.2259], ["P", 0.625, 0.875, 0.2259], ["P", 0.875, 0.625, 0.2259], ["In", 0.0, 0.25, 0.1807], ["In", 0.25, 0.0, 0.1807], ["In", 0.0, 0.75, 0.1807], ["In", 0.25, 0.5, 0.1807], ["In", 0.5, 0.25, 0.1807], ["In", 0.75, 0.0, 0.1807], ["In", 0.5, 0.75, 0.1807], ["In", 0.75, 0.5, 0.1807], ["P", 0.125, 0.125, 0.1356], ["P", 0.375, 0.375, 0.1356], ["P", 0.125, 0.625, 0.1356], ["P", 0.375, 0.875, 0.1356], ["P", 0.625, 0.125, 0.1356], ["P", 0.875, 0.375, 0.1356], ["P", 0.625, 0.625, 0.1356], ["P", 0.875, 0.875, 0.1356], ["In", 0.0052, 0.9956, 0.0884], ["In", 0.2594, 0.2383, 0.0902], ["In", 0.9935, 0.5047, 0.0901], ["In", 0.2445, 0.7558, 0.0888], ["In", 0.5043, 0.9968, 0.0881], ["In", 0.7553, 0.2493, 0.0908], ["In", 0.5024, 0.5014, 0.0926], ["In", 0.7442, 0.7581, 0.0879], ["P", 0.1254, 0.3693, 0.0506], ["P", 0.3834, 0.1181, 0.0395], ["P", 0.1263, 0.8759, 0.0366], ["P", 0.3868, 0.6377, 0.0481], ["P", 0.6338, 0.3831, 0.0488], ["P", 0.8846, 0.1297, 0.0448], ["P", 0.639, 0.8964, 0.0381], ["P", 0.8645, 0.6264, 0.0418], ["In", 0.025, 0.2356, 0.0006], ["In", 0.2676, 0.9904, 0.9878], ["In", 0.9679, 0.769, 0.9963], ["In", 0.2856, 0.4737, 0.019], ["In", 0.5283, 0.2484, 0.0035], ["In", 0.7664, 0.0479, 0.9867], ["In", 0.5058, 0.765, 0.9997], ["In", 0.7179, 0.5202, 0.9964], ["O", 0.0172, 0.3935, 0.5875], ["O", 0.1398, 0.2071, 0.7558], ["O", 0.3129, 0.2793, 0.9001], ["O", 0.2726, 0.0042, 0.9166], ["Sc", 0.4456, 0.8211, 0.5456], ["Sc", 0.173, 0.7898, 0.5416], ["O", 0.4356, 0.5845, 0.7228], ["O", 0.9464, 0.0858, 0.8002], ["O", 0.2159, 0.7673, 0.6015], ["O", 0.2737, 0.7028, 0.7544], ["O", 0.8141, 0.2919, 0.5049], ["O", 0.5572, 0.9167, 0.5146], ["Sc", 0.4052, 0.402, 0.615], ["Sc", 0.4795, 0.743, 0.7441], ["O", 0.6246, 0.0967, 0.8127], ["Sc", 0.1585, 0.9475, 0.8663], ["Sc", 0.5821, 0.5174, 0.702], ["O", 0.4838, 0.739, 0.8071], ["O", 0.1513, 0.2216, 0.5845], ["O", 0.7107, 0.9594, 0.6505], ["O", 0.2936, 0.9133, 0.5433], ["Sc", 0.3728, 0.0122, 0.7177], ["Sc", 0.8857, 0.913, 0.8058], ["O", 0.0609, 0.0905, 0.8863], ["Sc", 0.8941, 0.1131, 0.7388], ["Sc", 0.8935, 0.3933, 0.5453], ["O", 0.4625, 0.8648, 0.6053], ["O", 0.013, 0.4374, 0.8], ["O", 0.2469, 0.0802, 0.8238], ["Sc", 0.3919, 0.5449, 0.5251], ["O", 0.2734, 0.8186, 0.8585], ["O", 0.5033, 0.9374, 0.8673], ["O", 0.4868, 0.0641, 0.6707], ["O", 0.5188, 0.3134, 0.5882], ["O", 0.3518, 0.0912, 0.5908], ["Sc", 0.2761, 0.2263, 0.7942], ["Mg", 0.2467, 0.1644, 0.628], ["O", 0.7142, 0.8473, 0.8049], ["O", 0.0614, 0.6632, 0.8296], ["O", 0.4799, 0.7209, 0.8972], ["O", 0.4107, 0.375, 0.9852], ["O", 0.7113, 0.5293, 0.5829], ["Sc", 0.7437, 0.1642, 0.5418], ["Sc", 0.4609, 0.0537, 0.8245], ["Sc", 0.6441, 0.9975, 0.7617], ["O", 0.9765, 0.5485, 0.7303], ["O", 0.8153, 0.9633, 0.7472], ["Mg", 0.0488, 0.6882, 0.8924], ["Sc", 0.7428, 0.7629, 0.7449], ["O", 0.6431, 0.1037, 0.5855], ["O", 0.0915, 0.76, 0.6901], ["Sc", 0.3229, 0.5313, 0.763], ["O", 0.0245, 0.009, 0.7204], ["Sc", 0.2992, 0.9243, 0.612], ["O", 0.4085, 0.8396, 0.6978], ["O", 0.3271, 0.7059, 0.5123], ["O", 0.8115, 0.5426, 0.8056], ["O", 0.1076, 0.6785, 0.4918], ["O", 0.6027, 0.639, 0.9701], ["Sc", 0.5239, 0.2197, 0.6974], ["Sc", 0.2395, 0.271, 0.7054], ["O", 0.2086, 0.4845, 0.9611], ["O", 0.3899, 0.8645, 0.9672], ["Sc", 0.3893, 0.8641, 0.9037], ["O", 0.7626, 0.7786, 0.5787], ["Sc", 0.9961, 0.2693, 0.6284], ["O", 0.8531, 0.288, 0.8688], ["O", 0.2471, 0.9794, 0.6699], ["O", 0.2397, 0.932, 0.7514], ["Sc", 0.0266, 0.3882, 0.738], ["Sc", 0.5028, 0.1516, 0.609], ["O", 0.4619, 0.4952, 0.8071], ["Sc", 0.8931, 0.5523, 0.6768], ["O", 0.7075, 0.447, 0.9371], ["O", 0.0087, 0.7895, 0.5667], ["Sc", 0.34, 0.4113, 0.9328], ["O", 0.2525, 0.3705, 0.8229], ["O", 0.7405, 0.4756, 0.6777], ["O", 0.0597, 0.8521, 0.9034], ["O", 0.8621, 0.9656, 0.8651], ["O", 0.3043, 0.4562, 0.568], ["O", 0.9488, 0.3803, 0.6794], ["O", 0.8283, 0.0168, 0.5476], ["O", 0.8492, 0.1727, 0.6845], ["Sc", 0.1591, 0.3577, 0.5498], ["O", 0.8704, 0.8997, 0.9698], ["Sc", 0.1222, 0.0334, 0.7748], ["Sc", 0.9404, 0.962, 0.9191], ["Mg", 0.07, 0.0344, 0.6592], ["O", 0.6395, 0.6275, 0.7494], ["O", 0.3676, 0.1879, 0.7347], ["Mg", 0.6708, 0.374, 0.6108], ["O", 0.6327, 0.6228, 0.8569], ["O", 0.4455, 0.487, 0.8924], ["O", 0.3399, 0.4377, 0.477], ["O", 0.6474, 0.1568, 0.7356], ["O", 0.9419, 0.3504, 0.9599], ["Sc", 0.7693, 0.3144, 0.7009], ["Sc", 0.1376, 0.4897, 0.8369], ["O", 0.0789, 0.5139, 0.8917], ["O", 0.2121, 0.4206, 0.7324], ["O", 0.1541, 0.1457, 0.9712], ["O", 0.8668, 0.2979, 0.7562], ["Sc", 0.062, 0.7575, 0.6285], ["O", 0.6535, 0.1318, 0.486], ["Sc", 0.7297, 0.8817, 0.5287], ["O", 0.1256, 0.2032, 0.6667], ["O", 0.6113, 0.8535, 0.7263], ["Sc", 0.5946, 0.2501, 0.7865], ["O", 0.6757, 0.3698, 0.8149], ["O", 0.0719, 0.992, 0.5208], ["Sc", 0.1971, 0.7579, 0.807], ["O", 0.8362, 0.7328, 0.6933], ["O", 0.9958, 0.652, 0.9501], ["Sc", 0.6696, 0.5835, 0.5248], ["O", 0.5134, 0.6534, 0.557], ["O", 0.041, 0.4089, 0.5086], ["Sc", 0.2409, 0.8147, 0.7082], ["Sc", 0.9118, 0.1299, 0.8591], ["Sc", 0.8472, 0.3765, 0.8137], ["O", 0.6313, 0.7346, 0.6536], ["O", 0.8608, 0.5571, 0.5213], ["Sc", 0.2031, 0.1573, 0.9132], ["Mg", 0.4068, 0.3691, 0.8475], ["Sc", 0.5904, 0.5699, 0.9132], ["O", 0.1387, 0.0005, 0.5999], ["O", 0.3602, 0.2772, 0.6552], ["Sc", 0.5966, 0.8003, 0.8457], ["O", 0.8039, 0.2836, 0.5874], ["O", 0.5817, 0.365, 0.7294], ["O", 0.9569, 0.8879, 0.6436], ["O", 0.6925, 0.7278, 0.498], ["O", 0.2674, 0.598, 0.8227], ["Sc", 0.419, 0.6248, 0.8476], ["O", 0.4438, 0.2302, 0.817], ["O", 0.4688, 0.9859, 0.7696], ["Sc", 0.9507, 0.6119, 0.7859], ["O", 0.5477, 0.5025, 0.4985], ["O", 0.0797, 0.8995, 0.8131], ["O", 0.2208, 0.2231, 0.5101], ["Sc", 0.9563, 0.8479, 0.7092], ["O", 0.9412, 0.1059, 0.6167], ["Sc", 0.8, 0.289, 0.9304], ["Sc", 0.9763, 0.9751, 0.5775], ["Sc", 0.0435, 0.4921, 0.9483], ["Sc", 0.8855, 0.6683, 0.5688], ["Sc", 0.5571, 0.8879, 0.6609], ["Sc", 0.6373, 0.5347, 0.8038], ["Sc", 0.2086, 0.0852, 0.5469], ["Mg", 0.786, 0.8137, 0.641], ["O", 0.5199, 0.5037, 0.6415], ["O", 0.9153, 0.7733, 0.7682], ["O", 0.6687, 0.1951, 0.9686], ["O", 0.8466, 0.8829, 0.48], ["O", 0.8594, 0.12, 0.9317], ["O", 0.6469, 0.2493, 0.6551], ["Sc", 0.7672, 0.1093, 0.6339], ["O", 0.9443, 0.6319, 0.6243], ["Sc", 0.5952, 0.6318, 0.6106]]}, "structure_after_r2scan": {"lattice_angstrom": [[11.81, 0.0, 0.0], [0.0, 11.81, 0.0], [0.0, 0.0, 32.669]], "sites_fractional": [["In", 0.979, 0.967, 0.4652], ["In", 0.246, 0.2826, 0.4547], ["In", 0.9846, 0.5447, 0.4748], ["In", 0.2325, 0.7096, 0.4531], ["In", 0.5271, 0.013, 0.4618], ["In", 0.7444, 0.2321, 0.4502], ["In", 0.4747, 0.4664, 0.4411], ["In", 0.7538, 0.7621, 0.4417], ["P", 0.1095, 0.3905, 0.4099], ["P", 0.3751, 0.128, 0.4167], ["P", 0.1262, 0.872, 0.414], ["P", 0.3728, 0.6228, 0.4033], ["P", 0.6279, 0.3626, 0.4044], ["P", 0.8885, 0.1147, 0.4113], ["P", 0.6159, 0.8866, 0.4045], ["P", 0.8796, 0.6184, 0.4096], ["In", 0.0035, 0.2519, 0.3643], ["In", 0.2505, 0.0011, 0.3664], ["In", 0.0039, 0.7514, 0.3639], ["In", 0.2413, 0.4924, 0.3613], ["In", 0.4928, 0.2392, 0.3621], ["In", 0.7553, 0.0047, 0.3625], ["In", 0.4989, 0.7527, 0.3607], ["In", 0.7512, 0.499, 0.362], ["P", 0.125, 0.125, 0.3163], ["P", 0.375, 0.375, 0.3163], ["P", 0.125, 0.625, 0.3163], ["P", 0.375, 0.875, 0.3163], ["P", 0.625, 0.125, 0.3163], ["P", 0.875, 0.375, 0.3163], ["P", 0.625, 0.625, 0.3163], ["P", 0.875, 0.875, 0.3163], ["In", 0.0, 0.0, 0.2711], ["In", 0.25, 0.25, 0.2711], ["In", 0.0, 0.5, 0.2711], ["In", 0.25, 0.75, 0.2711], ["In", 0.5, 0.0, 0.2711], ["In", 0.75, 0.25, 0.2711], ["In", 0.5, 0.5, 0.2711], ["In", 0.75, 0.75, 0.2711], ["P", 0.125, 0.375, 0.2259], ["P", 0.375, 0.125, 0.2259], ["P", 0.125, 0.875, 0.2259], ["P", 0.375, 0.625, 0.2259], ["P", 0.625, 0.375, 0.2259], ["P", 0.875, 0.125, 0.2259], ["P", 0.625, 0.875, 0.2259], ["P", 0.875, 0.625, 0.2259], ["In", 0.0, 0.25, 0.1807], ["In", 0.25, 0.0, 0.1807], ["In", 0.0, 0.75, 0.1807], ["In", 0.25, 0.5, 0.1807], ["In", 0.5, 0.25, 0.1807], ["In", 0.75, 0.0, 0.1807], ["In", 0.5, 0.75, 0.1807], ["In", 0.75, 0.5, 0.1807], ["P", 0.125, 0.125, 0.1356], ["P", 0.375, 0.375, 0.1356], ["P", 0.125, 0.625, 0.1356], ["P", 0.375, 0.875, 0.1356], ["P", 0.625, 0.125, 0.1356], ["P", 0.875, 0.375, 0.1356], ["P", 0.625, 0.625, 0.1356], ["P", 0.875, 0.875, 0.1356], ["In", 0.0044, 0.9954, 0.0877], ["In", 0.2575, 0.239, 0.09], ["In", 0.9931, 0.5048, 0.0901], ["In", 0.2438, 0.7557, 0.0885], ["In", 0.5024, 0.9975, 0.0874], ["In", 0.7543, 0.25, 0.0906], ["In", 0.5013, 0.5021, 0.0923], ["In", 0.7433, 0.7579, 0.0875], ["P", 0.1217, 0.3676, 0.0502], ["P", 0.3775, 0.1173, 0.0389], ["P", 0.1222, 0.8734, 0.0357], ["P", 0.3843, 0.6358, 0.0472], ["P", 0.6309, 0.3826, 0.0483], ["P", 0.8792, 0.1272, 0.0445], ["P", 0.6359, 0.8949, 0.0373], ["P", 0.8598, 0.6225, 0.0414], ["In", 0.0178, 0.2345, 0.0003], ["In", 0.2598, 0.9902, 0.9871], ["In", 0.9615, 0.7656, 0.9958], ["In", 0.2806, 0.4728, 0.0179], ["In", 0.5223, 0.2487, 0.0035], ["In", 0.7582, 0.0445, 0.9868], ["In", 0.5006, 0.7639, 0.9987], ["In", 0.711, 0.519, 0.9949], ["O", 0.0008, 0.3847, 0.5879], ["O", 0.1242, 0.1972, 0.7555], ["O", 0.2899, 0.2795, 0.8969], ["O", 0.2588, 0.9991, 0.9164], ["Sc", 0.4277, 0.8142, 0.5454], ["Sc", 0.15, 0.7939, 0.5404], ["O", 0.4147, 0.5734, 0.7237], ["O", 0.9275, 0.0792, 0.8004], ["O", 0.1955, 0.7633, 0.6001], ["O", 0.2526, 0.6946, 0.7544], ["O", 0.7994, 0.2849, 0.5063], ["O", 0.5411, 0.9087, 0.514], ["Sc", 0.3855, 0.3963, 0.6149], ["Sc", 0.4589, 0.7326, 0.7446], ["O", 0.6054, 0.0904, 0.8144], ["Sc", 0.1436, 0.9416, 0.8658], ["Sc", 0.5615, 0.5115, 0.7014], ["O", 0.4642, 0.7346, 0.8072], ["O", 0.1308, 0.211, 0.5834], ["O", 0.6886, 0.9536, 0.651], ["O", 0.2787, 0.9094, 0.5437], ["Sc", 0.3522, 0.0056, 0.7184], ["Sc", 0.866, 0.9064, 0.806], ["O", 0.0453, 0.0826, 0.8863], ["Sc", 0.8718, 0.1071, 0.7393], ["Sc", 0.8766, 0.388, 0.5462], ["O", 0.4429, 0.8551, 0.6059], ["O", 0.9942, 0.4338, 0.7992], ["O", 0.2297, 0.0745, 0.8247], ["Sc", 0.376, 0.5384, 0.5249], ["O", 0.2575, 0.8125, 0.859], ["O", 0.4865, 0.9299, 0.8676], ["O", 0.4664, 0.0565, 0.6719], ["O", 0.5005, 0.3093, 0.5889], ["O", 0.333, 0.0847, 0.5917], ["Sc", 0.2595, 0.2187, 0.7936], ["Mg", 0.2262, 0.1602, 0.6276], ["O", 0.6949, 0.8414, 0.8051], ["O", 0.0445, 0.6565, 0.8294], ["O", 0.464, 0.7136, 0.8977], ["O", 0.4027, 0.3716, 0.9837], ["O", 0.694, 0.5253, 0.5836], ["Sc", 0.727, 0.158, 0.5427], ["Sc", 0.4413, 0.0487, 0.8262], ["Sc", 0.6223, 0.9901, 0.7633], ["O", 0.9523, 0.5452, 0.7298], ["O", 0.7932, 0.9585, 0.7479], ["Mg", 0.0355, 0.6826, 0.8919], ["Sc", 0.7217, 0.7574, 0.7447], ["O", 0.6236, 0.0989, 0.5857], ["O", 0.0716, 0.7549, 0.6893], ["Sc", 0.3011, 0.5212, 0.7638], ["O", 0.0021, 0.0026, 0.7203], ["Sc", 0.2805, 0.9177, 0.6122], ["O", 0.3882, 0.8324, 0.6989], ["O", 0.3135, 0.7009, 0.5117], ["O", 0.7923, 0.5374, 0.8053], ["O", 0.0927, 0.6791, 0.4913], ["O", 0.596, 0.6374, 0.9688], ["Sc", 0.5039, 0.2119, 0.6985], ["Sc", 0.2182, 0.265, 0.7053], ["O", 0.1998, 0.4855, 0.9609], ["O", 0.3825, 0.8636, 0.9676], ["Sc", 0.3737, 0.8573, 0.9043], ["O", 0.7406, 0.7722, 0.5788], ["Sc", 0.9731, 0.2625, 0.6288], ["O", 0.839, 0.282, 0.8688], ["O", 0.2267, 0.9709, 0.6704], ["O", 0.2191, 0.9256, 0.7516], ["Sc", 0.0055, 0.3869, 0.7367], ["Sc", 0.4844, 0.1483, 0.6101], ["O", 0.4449, 0.49, 0.8069], ["Sc", 0.8703, 0.5473, 0.6759], ["O", 0.6968, 0.4423, 0.9365], ["O", 0.987, 0.7838, 0.5667], ["Sc", 0.3253, 0.4051, 0.9321], ["O", 0.2391, 0.373, 0.8162], ["O", 0.7183, 0.4679, 0.6754], ["O", 0.0452, 0.8456, 0.9031], ["O", 0.8455, 0.9586, 0.8655], ["O", 0.287, 0.4476, 0.5669], ["O", 0.9276, 0.3765, 0.6789], ["O", 0.8113, 0.0101, 0.5476], ["O", 0.8266, 0.1691, 0.6852], ["Sc", 0.1414, 0.3485, 0.5495], ["O", 0.8618, 0.8958, 0.9706], ["Sc", 0.1009, 0.0271, 0.7746], ["Sc", 0.9278, 0.9568, 0.9189], ["Mg", 0.0514, 0.0283, 0.6597], ["O", 0.6193, 0.6211, 0.7488], ["O", 0.3479, 0.1838, 0.7346], ["Mg", 0.6533, 0.3699, 0.6123], ["O", 0.6134, 0.6168, 0.8561], ["O", 0.4307, 0.4803, 0.8922], ["O", 0.3278, 0.4322, 0.4758], ["O", 0.6259, 0.1487, 0.7366], ["O", 0.9331, 0.3467, 0.9594], ["Sc", 0.7463, 0.3102, 0.7019], ["Sc", 0.1201, 0.4852, 0.836], ["O", 0.0669, 0.5065, 0.8916], ["O", 0.1874, 0.4162, 0.7302], ["O", 0.146, 0.1449, 0.9706], ["O", 0.8465, 0.2932, 0.7562], ["Sc", 0.0434, 0.7509, 0.6278], ["O", 0.6435, 0.1239, 0.4859], ["Sc", 0.7136, 0.8757, 0.5281], ["O", 0.1048, 0.1975, 0.6665], ["O", 0.5887, 0.8474, 0.7274], ["Sc", 0.5764, 0.2427, 0.7875], ["O", 0.6588, 0.3632, 0.8151], ["O", 0.0605, 0.9746, 0.5215], ["Sc", 0.1808, 0.7522, 0.8073], ["O", 0.8143, 0.7269, 0.6928], ["O", 0.9845, 0.6481, 0.9492], ["Sc", 0.6522, 0.5799, 0.5252], ["O", 0.4976, 0.6468, 0.5562], ["O", 0.0245, 0.4044, 0.5086], ["Sc", 0.2208, 0.8077, 0.7086], ["Sc", 0.8946, 0.1228, 0.8597], ["Sc", 0.83, 0.3713, 0.8136], ["O", 0.6101, 0.7271, 0.6548], ["O", 0.8446, 0.552, 0.5219], ["Sc", 0.1875, 0.1517, 0.912], ["Mg", 0.386, 0.3656, 0.8465], ["Sc", 0.5758, 0.5636, 0.9127], ["O", 0.1191, 0.9913, 0.6], ["O", 0.3409, 0.271, 0.6549], ["Sc", 0.5786, 0.794, 0.846], ["O", 0.7864, 0.2775, 0.5891], ["O", 0.5687, 0.3585, 0.7293], ["O", 0.9348, 0.8797, 0.6429], ["O", 0.6797, 0.7221, 0.4969], ["O", 0.2506, 0.5941, 0.8235], ["Sc", 0.4031, 0.6186, 0.8478], ["O", 0.4253, 0.225, 0.8173], ["O", 0.4468, 0.9838, 0.7709], ["Sc", 0.9314, 0.6071, 0.7859], ["O", 0.5337, 0.4952, 0.4989], ["O", 0.0622, 0.8928, 0.8135], ["O", 0.2046, 0.2154, 0.5097], ["Sc", 0.9359, 0.8408, 0.7083], ["O", 0.9202, 0.0976, 0.618], ["Sc", 0.7892, 0.285, 0.9302], ["Sc", 0.9562, 0.9667, 0.579], ["Sc", 0.0336, 0.4886, 0.9484], ["Sc", 0.8647, 0.6628, 0.5695], ["Sc", 0.5355, 0.8804, 0.6618], ["Sc", 0.619, 0.5271, 0.8031], ["Sc", 0.1924, 0.0767, 0.5471], ["Mg", 0.7635, 0.8089, 0.641], ["O", 0.4986, 0.4994, 0.6412], ["O", 0.8949, 0.7681, 0.7678], ["O", 0.6607, 0.1917, 0.9685], ["O", 0.8343, 0.8783, 0.4796], ["O", 0.8477, 0.1152, 0.9312], ["O", 0.6244, 0.2407, 0.6554], ["Sc", 0.7461, 0.1039, 0.6349], ["O", 0.9268, 0.6242, 0.624], ["Sc", 0.5752, 0.6268, 0.6106]]}, "definitions": "The barrier for holes is the channel's valence edge less the insulator's, and that for electrons is the insulator's conduction edge less the channel's. By our own rule, the glass's valence edge passes over one filled level for every 20 anions, which in oxides usually puts it 0.2 to 0.7 eV under the highest, and with nitrogen can put it further. Its conduction edge passes over up to as many empty levels that are spread over fewer than ten atoms.", "run_times": ["r²SCAN and HSE06 on the channel's crystal in our DFT code (8 atoms): 28 s on 16 vCPUs (AMD EPYC).", "melt, quench and vibrations of the glass with PET-MAD, 6 runs (108 atoms): 917 to 2,908 s each on 4 vCPUs (AMD EPYC, Intel Xeon).", "r²SCAN relaxation of the glass in our DFT code, 6 runs (108 atoms): 104 to 347 s each on 16 vCPUs (AMD EPYC, Intel Xeon).", "levels of the glass in our DFT code, once with HSE06 and twice with dielectric-dependent PBE0, 6 runs (108 atoms): 238 to 462 s each on 16 vCPUs (AMD EPYC).", "melt and quench of the insulator on the channel with PET-MAD, 10 runs (247 atoms): 612 to 2,354 s each on 16 vCPUs (AMD EPYC, Intel Xeon).", "r²SCAN relaxation of the stack in our DFT code, 10 runs (247 atoms): 289 to 484 s each on 16 vCPUs (AMD EPYC, Intel Xeon)."]}